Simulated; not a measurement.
{"formula": "Li4MnCr3O8", "space_group": "C2/m", "property": "Bader charges", "method": {"name": "r²SCAN+U (U = 1.7 eV on Mn and 1 eV on Cr), with Bader's analysis of the density", "program": "our DFT code", "known_error": "In our tests on over 100 crystals, our DFT code's and VASP's mean charges of an element differed by 0.01 e in the median, and by about 0.3 e at most, in perchlorates, where our DFT code's match a calculation with all the electrons."}, "notes": ["Sites are numbered by element in the order of the structure's list, and are given only where an element's atoms differ by 0.05 e or more.", "A Bader charge is not an oxidation state: in a salt it's usually smaller, and in an alloy it also counts how the atoms share the space.", "Our own script averages the atoms' charges, and gives any maximum of the density on a bond between two like atoms of a non-metal or metalloid to those atoms.", "The remaining notes are on the crystal's structure and ground state.", "In our tests on oxides, the gap in r²SCAN with a U missed measured ones by 0.5 eV on average, and was about as often too wide as too narrow.", "r²SCAN+U can choose the wrong magnetic order, or give one to a crystal that really has none."], "caution": "The crystal's structure or ground state is in some doubt; see the notes after the results.", "structure": {"cell": {"a": 10.27, "b": 5.751, "c": 5.821, "beta": 124.77}, "sites": [["Li", "2a", 0, 0, 0], ["Li", "2b", 0, 0.5, 0], ["Li", "4f", 0.25, 0.25, 0.5], ["Mn", "2c", 0, 0, 0.5], ["Cr", "2d", 0, 0.5, 0.5], ["Cr", "4e", 0.25, 0.25, 0], ["O", "4i", 0.2584, 0, 0.7736], ["O", "4i", 0.2622, 0, 0.2505], ["O", "8j", 0.0117, 0.2437, 0.7431]], "relaxed_in": "r²SCAN+U (U = 1.7 eV on Mn and 1 eV on Cr)", "starting_structure": "a calculated one from the Materials Project"}, "values": {"mean_charges_e": {"Li": 0.9, "Mn": 1.78, "Cr": 1.82, "O": -1.36}, "charges_of_unlike_sites_e": {"O1": -1.39, "O2": -1.36, "O3": -1.33}, "mean_basin_volumes_Å3": {"Li": 2.9, "Mn": 7.6, "Cr": 7.5, "O": 12.4}}, "ground_state": {"method": "r²SCAN+U", "program": "our DFT code", "energy_above_hull_meV_per_atom": 16, "magnetic_order": "antiferromagnetic"}, "notes_on_the_results": {"notes": ["The remaining notes are on the crystal's structure and ground state.", "In its magnetic order, a distortion shifts atoms by up to 0.02 Å, which is averaged out in the structure that is given."]}, "run_times": {"this_property": ["Our DFT code, r²SCAN+U single point with Bader charges (32 atoms, 160 k-points, spin-polarised): 99 s on 16 vCPUs (Intel Xeon)."]}}